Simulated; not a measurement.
{"formula": "BaCaHfZrO6", "space_group": "F-43m", "property": "spin–orbit splittings at the band edges", "method": {"name": "r²SCAN with spin–orbit coupling", "program": "dft", "known_error": "In our tests on 11 semiconductors with no atom heavier than tellurium, r²SCAN's split-off energies were typically 5% under the measured ones (in Carrier and Wei, arXiv:cond-mat/0403409), while its gaps are usually too narrow, and its spin splittings have had only one test against measurement (Sakano et al., arXiv:1205.3005)."}, "notes": ["The bands, and so the gap, were made self-consistent with spin–orbit coupling, with no atom moved.", "The remaining notes are on the crystal's structure and ground state.", "The gap in r²SCAN is typically 20 to 30% too narrow, by our tests."], "values": {"r²SCAN_gap_without_the_coupling_eV": 4.01, "r²SCAN_gap_with_the_coupling_eV": 3.95, "valence_top_at": "Γ", "conduction_bottom_at": "Γ", "valence_spin_splitting_meV": 0, "conduction_split_off_energy_eV": 0.14, "conduction_spin_splitting_meV": 0}, "structure": {"cell": {"a": 8.292}, "sites": [["Ba", "4a", 0, 0, 0], ["Ca", "4b", 0.5, 0.5, 0.5], ["Hf", "4c", 0.25, 0.25, 0.25], ["Zr", "4d", 0.75, 0.75, 0.75], ["O", "24g", 0.0009, 0.25, 0.25]], "relaxed_in": "r²SCAN", "starting_structure": "a calculated one from the Materials Project"}, "ground_state": {"method": "r²SCAN", "program": "dft", "energy_above_hull_meV_per_atom": 102, "magnetic_order": "none"}, "notes_on_the_results": {"notes": ["Without the coupling, the valence edge at Γ is a threefold level. With it, the second pair of levels there lies under 1 meV lower than the first, and the third 18 meV lower. The closest fit to one threefold level has a split-off energy of 18 meV. That doesn't count as a value, since without the coupling another level lies only 239 meV beyond it, and may be among those pairs.", "Without the coupling, the conduction edge at Γ is a threefold level. With it, the edge there is fourfold, counting spins, and a twofold level lies 144 meV higher, which is the split-off energy.", "Spins at the valence edge: the band's two branches lie within 1 meV of each other. At Γ the level is fourfold, or nearly, so no one linear coefficient describes it.", "Spins at the conduction edge: the band's two branches lie within 1 meV of each other. At Γ the level is fourfold, or nearly, so no one linear coefficient describes it."]}, "run_times": {"this_property": ["r²SCAN+SOC single point with band energies (10 atoms, 4×4×4 k-mesh, with a search for the band edges over many further k-points): 12 s on 16 vCPUs (AMD EPYC)."]}}